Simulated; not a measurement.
{"formula": "Ba3SnO", "space_group": "Imma", "property": "Seebeck coefficient against doping and temperature", "of": {"carriers": "holes"}, "method": {"name": "Boltzmann equation at a constant relaxation time, on r²SCAN's bands with spin–orbit coupling and without rVV10", "program": "The DFT code and BoltzTraP2 26.3.1", "known_error": "In our tests on six undoped semimetals at 300 K, it had the wrong sign in four, and missed the measured coefficients by 9 to 177 μV/K. In later tests with the DFT code on ScAs and WSi₂, whose bands overlap by over 1 eV, it had the right signs, and missed their small coefficients by up to 7 μV/K. In our tests on 18 doped crystals with gaps under 1 eV in r²SCAN, it missed 76 measured coefficients by 24 μV/K in the median, and nine in ten by under 100."}, "notes": ["Each mass is that of one parabolic band with as many holes and the same conductivity or Seebeck coefficient. Those are of the holes alone, and count the undoped crystal's own among them.", "The values without an axis are for grains of all orientations side by side.", "While one sign of carrier conducts, the coefficient depends on how the relaxation time changes with energy, and not on its length. The second set of values has scattering in proportion to the density of states, which in doped crystals missed measurements by more, nearly always falling short, and sometimes had the wrong sign.", "Doping only moves the Fermi level in the static crystal's bands, which is crude at 10²¹ per cm³. Phonon drag and polarons are left out, and whether the crystal can be so doped or so heated isn't calculated."], "caution": "Some of these results are doubtful; see the notes after them.", "structure": {"cell": {"a": 7.686, "b": 10.868, "c": 7.695}, "sites": [["Ba", "4e", 0, 0.25, 0.0211], ["Ba", "8g", 0.25, 0.5106, 0.25], ["Sn", "4e", 0, 0.25, 0.5002], ["O", "4a", 0, 0, 0]], "relaxed_in": "r²SCAN+rVV10", "starting_structure": "a guess, made by putting other elements into another crystal's structure, and relaxing or resizing it with learned potentials"}, "values": {"net_doping_per_cm3": [1e+18, 1e+19, 1e+20, 1e+21], "seebeck_coefficient_microvolt_per_K": {"300 K": [9, 88, 55, 36], "600 K": [29, 51, 99, 69], "900 K": [27, 38, 102, 100]}, "seebeck_coefficient_with_scattering_by_density_of_states_microvolt_per_K": {"300 K": [35, 66, 12, -17], "600 K": [57, 60, 33, -38], "900 K": [49, 49, 39, -37]}, "seebeck_coefficient_by_axis_microvolt_per_K": {"a": {"300 K": [6, 87, 54, 37], "600 K": [26, 48, 98, 70], "900 K": [23, 34, 101, 102]}, "b": {"300 K": [9, 89, 55, 36], "600 K": [29, 51, 100, 70], "900 K": [27, 38, 103, 102]}, "c": {"300 K": [12, 88, 54, 34], "600 K": [32, 54, 98, 67], "900 K": [31, 41, 102, 97]}}, "conductivity_over_relaxation_time_1e18_per_ohm_m_s": {"300 K": [1.8, 2.1, 11, 42], "600 K": [4.6, 4.7, 9.9, 41], "900 K": [7.8, 7.9, 10, 39]}, "conductivity_over_relaxation_time_by_axis_1e18_per_ohm_m_s": {"a": {"300 K": [1.7, 2.1, 11, 42], "600 K": [4.5, 4.7, 9.7, 41], "900 K": [7.7, 7.8, 10, 38]}, "b": {"300 K": [1.7, 2.0, 10, 41], "600 K": [4.4, 4.5, 9.6, 40], "900 K": [7.5, 7.6, 10, 38]}, "c": {"300 K": [1.9, 2.2, 11, 43], "600 K": [4.8, 5.0, 10, 42], "900 K": [8.0, 8.2, 11, 39]}}, "undoped_seebeck_coefficient_microvolt_per_K": {"300 K": -2, "600 K": 26, "900 K": 26}, "undoped_seebeck_coefficient_with_scattering_by_density_of_states_microvolt_per_K": {"300 K": 31, "600 K": 57, "900 K": 48}, "undoped_seebeck_coefficient_by_axis_microvolt_per_K": {"a": {"300 K": -6, "600 K": 23, "900 K": 22}, "b": {"300 K": -2, "600 K": 26, "900 K": 26}, "c": {"300 K": 1, "600 K": 30, "900 K": 30}}, "undoped_conductivity_over_relaxation_time_1e18_per_ohm_m_s": {"300 K": 1.8, "600 K": 4.6, "900 K": 7.8}, "undoped_conductivity_over_relaxation_time_by_axis_1e18_per_ohm_m_s": {"a": {"300 K": 1.7, "600 K": 4.5, "900 K": 7.7}, "b": {"300 K": 1.7, "600 K": 4.4, "900 K": 7.5}, "c": {"300 K": 1.9, "600 K": 4.8, "900 K": 8.0}}, "undoped_carriers_of_each_sign_per_cm3": {"300 K": 6.7e+18, "600 K": 2.4e+19, "900 K": 5.6e+19}, "fermi_level_below_the_valence_band_top_eV": {"300 K": [-0.01, 0.01, 0.15, 0.43], "600 K": [0.01, 0.02, 0.13, 0.41], "900 K": [0.02, 0.02, 0.1, 0.37]}, "conductivity_mass_in_electron_masses": {"300 K": [0.22, 0.22, 0.26, 0.67], "600 K": [0.25, 0.25, 0.3, 0.69], "900 K": [0.34, 0.34, 0.38, 0.73]}, "seebeck_mass_in_electron_masses": {"300 K": [0.47, 0.46, 0.4, 1.2], "600 K": [0.44, 0.43, 0.45, 1.2], "900 K": [0.52, 0.52, 0.56, 1.2]}, "highest_power_factor_over_relaxation_time_1e10_W_per_m_K2_s": {"300 K": 5.3, "600 K": 19, "900 K": 39}, "doping_at_that_power_factor_per_cm3": {"300 K": 1e+21, "600 K": 1e+21, "900 K": 1e+21}, "seebeck_coefficient_at_that_power_factor_microvolt_per_K": {"300 K": 36, "600 K": 69, "900 K": 100}, "with_a_coefficient_of_at_least_100_microvolt_per_K": {"highest_power_factor_over_relaxation_time_1e10_W_per_m_K2_s": {"300 K": 4.4, "600 K": 9.4}, "doping_at_that_power_factor_per_cm3": {"300 K": 3e+19, "600 K": 9e+19}, "seebeck_coefficient_at_that_power_factor_microvolt_per_K": {"300 K": 101, "600 K": 100}}, "gap_of_these_bands_eV": 0.0}, "ground_state": {"method": "r²SCAN+rVV10", "program": "dft", "energy_above_hull_meV_per_atom": 0, "magnetic_order": "none"}, "notes_on_the_results": {"notes": ["The undoped crystal's own electrons and holes change the coefficient by 10 μV/K or more up to 10¹⁹ per cm³ at 300 K, up to 10²⁰ at 600 K and up to 10²⁰ at 900 K, and the second set's often at heavier doping and lower temperature too. Those values hang on the gap, and on giving electrons and holes the same relaxation time. r²SCAN can close a real gap.", "The bands have next to no gap or overlap, against an overlap of 0.24 eV without spin–orbit coupling. A narrow gap or an overlap can change much with the method, and these results with it.", "Within 0.3 eV of their top, the valence bands have maxima at a point near k = (0, 0.02, 0.05) (one valley) and at a point near k = (0, 0.2, 0) (2 valleys, 0.02 eV lower). Here k is in the reciprocal axes of the conventional cell. Valleys with a barrier of under 15 meV between them count as one. Where two bands cross, the interpolation can make the crossing look like a valley.", "The sums count the calculated bands' states within 1.2 eV of the band edges, with BoltzTraP2's limit on the Fermi function's argument (fd._FD_XMAX) set to 60. For the second set, our script finds the mean squared velocity at each energy in bins of 0.005 meV, on up to eight randomly shifted k-meshes.", "BoltzTraP2 interpolated the bands from 304 k-points that symmetry leaves distinct, and misses further points near the edges by about 2 meV. As a check, the sums were repeated with those further points in the interpolation, and on a coarser mesh of the interpolated bands, each time with other random shifts. That changes the given tables of Seebeck coefficients and conductivities by 1% or less, with a coefficient's size taken as at least 86 μV/K and at most 500.", "If the real crystal has a gap, even HSE06 may leave it too narrow or closed, since the structure was relaxed without one, which can move the bonds that set it.", "The undoped values hang on the gap, and the coefficient above all on the assumption that electrons and holes have the same relaxation time. At 300 K the two sets disagree even in its sign, so the bands alone don't settle it.", "The highest power factor is sought among the dopings of 10¹⁷ to 10²¹ per cm³ that give the coefficient the carriers' own sign, and leave the Fermi level within 0.5 eV of the gap. At 300, 600 and 900 K it is still rising at one of those limits. At 300 and 600 K its coefficient is under 100 μV/K in size, so the carriers' own conduction of heat would leave a poor thermoelectric.", "The remaining notes are on the crystal's structure and ground state.", "The crystal's relaxation began in space group Pnma with 20 atoms in the primitive cell, and ended within 0.03 Å of the higher symmetry of space group Imma.", "The ground state's bands, in r²SCAN+rVV10, touch or overlap only slightly, and that functional can close a real gap."]}, "run_times": {"this_property": ["r²SCAN single point, 2 runs (10 atoms): 15 s (3×3×3 k-mesh) and 52 s (300 k-points) on 4 vCPUs (Intel Xeon).", "r²SCAN single point with band energies, 2 runs (10 atoms, 5×5×5 k-mesh): 11 s (bands at 153 k-points) and 16 s (bands at 370 k-points) on 16 vCPUs (AMD EPYC).", "r²SCAN single point with band energies (10 atoms, 5×5×5 k-mesh, bands at 20 k-points): 34 s on 4 vCPUs (Intel Xeon).", "r²SCAN+SOC single point with band energies, 4 runs (10 atoms, 192 k-points): from 26 s (bands at 103 k-points) to 52 s (bands at 27 k-points) on 16 vCPUs, summing to 2.2 min.", "BoltzTraP2, band interpolation and Boltzmann transport, 3 runs (10 atoms, 14 bands): from 25 s to 51 s (both of those: 304 irreducible k-points) on 4 vCPUs (Intel Xeon), summing to 1.7 min.", "BoltzTraP2, band interpolation and search for valleys (10 atoms, 14 bands, 304 irreducible k-points): 12 s on 4 vCPUs (AMD EPYC).", "Together these used 57 vCPU-minutes."]}}